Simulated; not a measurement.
{"formula": "Mn2Al3", "space_group": "I4/mmm", "property": "relaxed structure and formation energy", "method": {"name": "r²SCAN", "program": "dft", "known_error": "On magnetic metals in our tests, it missed measured formation enthalpies by 0.08 eV per atom and volumes by 2% on average. Its competing phases and elements may have used any of our builds. Put on one zero, their energies agreed within 0.13 meV per atom in nine of ten, but about one magnetic run in fifty ended in another state."}, "notes": ["A learned potential took the relaxation's first steps, and DFT finished it. No distortion of lower symmetry was looked for, except any that an order of spins or orbitals brings, so the crystal may be unstable against one.", "The hull is built from a list of measured and predicted phases of these elements, in the same method. Most of those were relaxed by a learned potential and then loosely by DFT, which in a few left the potential's cell as it was.", "In our tests the cohesive energies of 22 transition metals missed by 0.4 eV per atom on average, and a compound carries its elements' errors in proportion.", "The states at the Fermi level are averaged over about 0.1 eV.", "A label such as Al1 counts that element's sites, in the structure's order.", "The formation energy is relative to antiferromagnetic δ-Mn (lower in r²SCAN than its usual form) and fcc Al.", "r²SCAN can give a metal moments that are too large, or that the real one lacks, and can choose the wrong order.", "r²SCAN's large moments on Mn made several metals' volumes over 5% too large in our tests."], "caution": "Some of these results are doubtful; see the notes after them.", "structure": {"cell": {"a": 2.774, "c": 18.455}, "sites": [["Mn", "4e", 0, 0, 0.4026], ["Al", "2a", 0, 0, 0], ["Al", "4e", 0, 0, 0.1927]], "relaxed_in": "r²SCAN", "before_relaxation": {"source": "a calculated one from the Alexandria database", "space_group": "I4/mmm", "cell": {"a": 3.008, "c": 14.458}, "sites": [["Mn", "4e", 0, 0, 0.4005], ["Al", "2a", 0, 0, 0], ["Al", "4e", 0, 0, 0.1906]]}}, "values": {"formation_energy_eV_per_atom": -0.257, "energy_above_hull_meV_per_atom": 35, "cohesive_energy_eV_per_atom": 3.7, "band_gap_eV": 0.0, "states_at_fermi_level_per_eV_per_atom": 0.34, "unenhanced_sommerfeld_coefficient_mJ_per_K2_per_mol_of_atoms": 0.8, "density_g_per_cm3": 4.46, "volume_Å3_per_atom": 14.2, "magnetic_order": "antiferromagnetic", "kind_of_order_is_decided_in_this_method": true, "net_moment_μB_per_formula_unit": 0.0, "dimensions_of_bonding": 3, "is_polar": false, "nearest_neighbours_Å": {"Mn–Al": 2.63}, "neighbours": {"Mn": "8 Al (4 at 2.63 and 4 at 2.66 Å) and 4 Mn at 2.77 Å [cuboctahedron]", "Al1": "8 Mn at 2.66 Å and 4 Al at 2.77 Å [cuboctahedron]", "Al2": "4 Mn at 2.63 Å and 8 Al (4 at 2.77 and 4 at 2.88 Å) [cuboctahedron]"}, "lowest_mixture_of_other_formulas": [{"formula": "Mn3Al5", "space_group": "I4/mmm", "share_of_atoms": 0.8, "formation_energy_eV_per_atom": -0.283, "structure_is_from": "Alexandria"}, {"formula": "MnAl", "space_group": "P4/mmm", "share_of_atoms": 0.2, "formation_energy_eV_per_atom": -0.324, "structure_is_from": "the Materials Project"}], "energy_above_that_mixture_meV_per_atom": 35}, "measured": ["Measured on Mn2Al3 (phase not stated): band gap 0 eV (metallic, no gap).", "Measured on Mn2Al3 (phase not stated): formation enthalpy -15.3 kcal/mol (298 K)."], "notes_on_the_results": {"notes": ["The crystal's relaxation moved far from the starting structure.", "Another structure of this formula, one built by analogy with a form of Ni₂Al₃, in space group P-3m1, lies 68 meV per atom above the crystal."]}, "run_times": {"relaxation_and_ground_state": ["The learned potential PET-OMat, first guess at the structure, which DFT may not use (5 atoms): 10 s on 4 vCPUs (AMD EPYC).", "r²SCAN single point, 17 runs: from 5 s (5 atoms, 675 k-points, light settings) to 18 s (10 atoms, 400 k-points, spin-polarised, light settings) on 4 vCPUs (AMD EPYC), summing to 2.5 min.", "r²SCAN single point, 5 runs (spin-polarised, light settings): from 6 s (10 atoms, 400 k-points) to 13 s (20 atoms, 288 k-points) on 16 vCPUs (AMD EPYC), summing to 40 s.", "r²SCAN relaxation, 2 runs (5 atoms, spin-polarised): 17 s (512 k-points, 7 steps) and 26 s (675 k-points, 12 steps) on 4 vCPUs (AMD EPYC).", "r²SCAN relaxation, 4 runs (10 atoms, spin-polarised): from 8 s (256 k-points, 4 steps) to 12 s (676 k-points, 4 steps) on 16 vCPUs (AMD EPYC), summing to 41 s.", "r²SCAN single point with band energies (10 atoms, 676 k-points, bands at 181 k-points, spin-polarised): 13 s on 16 vCPUs (AMD EPYC).", "Together these used 39 vCPU-minutes."]}}